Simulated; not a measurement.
{"formula": "Rb2TaI2Br4", "space_group": "Fmmm", "property": "orbital make-up of the electronic states", "method": {"name": "r²SCAN+rVV10, with Löwdin's projections of the states", "program": "our DFT code", "known_error": "In our tests on 61 crystals, our DFT code and VASP agreed within 0.05 eV on a centre and 1 point on a share nine times in ten, but another choice of orbitals often changes a share by 10 to 60% of itself, and typically moves a centre by 0.1 eV, or by 0.3 for an early metal's d and 0.7 for a metal's p."}, "notes": ["Our DFT code projects the states on free atoms' orbitals, made orthogonal by Löwdin's method, and our own script averages over energy, so counts and shares are approximate.", "A shell's centre is the mean energy of the middle 80% of its filled states, over all its element's atoms, and its marks are the means around their 10% and 90% points. Its count includes its share of the bonds, so a formally empty shell has one too.", "Energies are from the valence-band top, and states are counted down to −17 eV. A shell may have gaps between its marks, so its centre is a mean and needn't be a level. Weight in a distant band can pull a mark far out, and the centre too.", "The shares of the highest filled and the lowest empty state are means over any states that are degenerate with them. Those within 0.3 eV can differ, since a flatter band nearby can outweigh that state.", "The rest of the states lies in shells that aren't named, such as most elements' outer s, or in no orbital, as between the atoms. Most metals' empty p shells aren't projected on, so their neighbours' counts and shares take in part of that weight.", "These states are calculated without spin–orbit coupling, which would split Br 4p, I 5p, Rb 4p and Ta 5d.", "The remaining notes are on the crystal's structure and ground state.", "Without a U, the gap in r²SCAN+rVV10 of a compound with moments on an open d shell can be several times too narrow.", "The magnetic orders were compared without spin–orbit coupling, which is strong on Ta, and can change which is lowest.", "r²SCAN+rVV10 can choose the wrong magnetic order, or give one to a crystal that really has none."], "structure": {"cell": {"a": 10.167, "b": 11.055, "c": 11.286}, "sites": [["Rb", "8f", 0.25, 0.25, 0.25], ["Ta", "4a", 0, 0, 0], ["I", "8i", 0, 0, 0.2495], ["Br", "8g", 0.2476, 0, 0], ["Br", "8h", 0, 0.2348, 0]], "relaxed_in": "r²SCAN+rVV10", "starting_structure": "a calculated one, made by putting other elements into a structure from the Materials Project or the Crystallography Open Database and relaxing it with the learned potential PET-OMat"}, "values": {"filled_shells": {"Rb 4p": {"electrons_per_atom": 6.0, "centre_eV": -11.42, "lower_mark_eV": -11.5, "upper_mark_eV": -11.4}, "Ta 5d": {"electrons_per_atom": 3.6, "centre_eV": null, "lower_mark_eV": null, "upper_mark_eV": 0.0}, "I 5p": {"electrons_per_atom": 5.4, "centre_eV": -2.81, "lower_mark_eV": -4.5, "upper_mark_eV": -1.9}, "Br 4p": {"electrons_per_atom": 5.4, "centre_eV": -3.6, "lower_mark_eV": -5.0, "upper_mark_eV": -2.2}}, "shares_within_0.3_eV_of_the_valence_band_top_percent": {"Ta 5d": 70, "Br 4p": 15, "I 5p": 12, "the rest": 4}, "shares_within_0.3_eV_of_the_conduction_band_bottom_percent": {"Ta 5d": 75, "Br 4p": 14, "I 5p": 6, "the rest": 5}, "shares_of_the_highest_filled_state_percent": {"Ta 5d": 68, "Br 4p": 16, "I 5p": 13, "the rest": 2}, "shares_of_the_lowest_empty_state_percent": {"Ta 5d": 78, "Br 4p": 13, "I 5p": 3, "the rest": 6}}, "ground_state": {"method": "r²SCAN+rVV10", "program": "our DFT code", "energy_above_hull_meV_per_atom": 3, "magnetic_order": "antiferromagnetic"}, "notes_on_the_results": {"notes": ["Part of Ta 5d lies far down, among the s bands, which pull its lower mark down to −9.3 eV, and can pull its centre too, which comes out at −3.76 eV, so neither is given as a value.", "The highest energy at which Rb 4p holds most of the states is −11.29 eV, and the next band begins 5.05 eV above that."]}, "run_times": {"this_property": ["Our DFT code, r²SCAN+rVV10 single point with density of states (18 atoms, 48 k-points, 320-point k-mesh for the density of states, spin-polarised): 50 s on 16 vCPUs (AMD EPYC)."]}}